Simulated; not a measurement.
{"material": "amorphous SiO₂/largely crystalline HfO₂ with an oxide layer of 75% P and 25% Li", "family": "dipole layers between amorphous silica and largely crystalline hafnia", "design": {"dopant": "Li", "codopant": "P", "share": 75}, "added_cations_1e14_per_cm2": {"Li": 1.81, "P": 5.44}, "method": "Learned potentials made this structure. NEP89 quenched the two films, and PET-MAD relaxed them, and then, with every mass set to 25 u, melted the middle of the stack at 5000 K, held it at 3200 K for 4.5 ps, cooled it to 1400 K in 9 ps and then to 100 K, and relaxed it. r²SCAN at 500 eV (PAW, Γ point, dipole correction) then relaxed it for up to 12 steps, towards 0.12 eV/Å. Atoms tagged 0 stayed where the potentials put them, and those tagged 2 moved as one body. The undoped stacks' and crystalline oxides' values were calculated beforehand in the DFT code, with the same PAW files. A threshold shift is the vacuum step of a blank, which is the same stack with a layer of HfO₂, less this stack's. In trials with P alone, no chain of bonds joined the silica to the hafnia in 3 of 16 cells. The shift of such a cell is that of two separate faces with the oxide between them, and not of a bonded gate stack.", "check_against_measurements": "This method missed its check: for six elements, differences between mean shifts were 0.32 V off, where 0.25 was allowed and predicting no change gives 0.44. That supports a large change's direction, and not its size. The other quantities are unchecked. No measured shift was compared for Li. No measured shift was compared for P.", "limits": "There is no silicon channel, gate metal or fixed charge, and the layer was put at the interface by hand. The potentials have no explicit long-range electrostatics. PET-MAD's energies favour large dipoles more than r²SCAN's do, so it probably exaggerates differences between layers. The slab's free faces can set its gap. The melt's height is fixed by an assumed volume for each oxide, which the added thickness mostly repeats.", "note": "This is one small glass. Its step scatters from glass to glass by 0.6 to 1.2 V, depending on the layer, so only the mean of many is a prediction. A state's shares are as the DFT code divides it among the atoms, and another division would give other shares.", "zero_of_the_shifts": "The blank only adds HfO₂ to HfO₂, which should shift nothing, yet its vacuum step lies 0.26 ± 0.05 V from that of the stack with no layer, for an unknown cause. So the zero of these shifts is unsure by about that much, and those from the blank were mostly more negative than the measured ones.", "threshold_shift_of_all_cells_V": {"mean": -0.681, "standard_error": 0.123, "cells": 127, "mean_from_the_stack_with_no_layer": -0.417}, "r2SCAN": {"vacuum_step_hafnia_less_silica_eV": -1.486, "slab_gap_eV": 4.098, "highest_filled_state_shares": {"O": 0.94, "Si": 0.0, "Hf": 0.01, "P": 0.03, "Li": 0.01}, "lowest_empty_state_shares": {"O": 0.4, "Si": 0.0, "Hf": 0.6, "P": 0.0, "Li": 0.0}, "threshold_shift_V": 0.47, "largest_force_left_eV_per_angstrom": 0.113, "dopants": {"Li": {"effective_coordination_number": 2.7, "oxygen_bond_angstrom": 1.925, "share_of_its_oxygens_on_Si": 0.17, "share_of_its_oxygens_on_Hf": 0.0}, "P": {"effective_coordination_number": 3.88, "oxygen_bond_angstrom": 1.54, "share_of_its_oxygens_on_Si": 0.08, "share_of_its_oxygens_on_Hf": 0.71}}, "Si_O_Si_bridges": 46, "oxygens_on_one_Si": 4, "O_O_bonds": 0}, "structure_from_the_learned_potentials": {"cell_angstrom": [10.5, 10.5, 30.0], "elements": "O Si O O O Si Si Si Si O O Si O O O O Si O O O O O O Si O Si O O O O O Si O O O O Si O O Si O O Si O Si Si O O O Si Si Si Si O Si Si O Si O O O Si Si O O O O O O O O O O Hf O O O Hf Hf Hf O O O Hf O O O O Hf Hf Hf Hf O Hf Hf O O O O O Hf Hf O O O Hf Hf Hf O O O O O O O Hf O O O O O O O Hf O O Hf Hf Hf O O Hf O O O O Hf O O O O O O Hf O O P O O P P Li O O O P O O O O O O P O P Li O O", "tags": "100111011111110000011000110101110111101010111000010100011101000001110001222211122121211111112122112221212221222211121112211212122111221122112212111111111111111111111111", "positions_angstrom": [[4.766, 9.94, 12.086], [4.524, 10.298, 6.02], [1.972, 4.996, 6.566], [3.269, 10.48, 10.02], [2.451, 4.916, 11.42], [4.399, 2.67, 12.142], [3.104, 3.962, 7.136], [9.538, 7.019, 12.486], [5.883, 9.123, 11.281], [9.531, 7.083, 10.832], [8.514, 7.853, 13.485], [0.839, 8.942, 11.894], [3.275, 1.526, 12.232], [7.478, 3.349, 10.811], [4.598, 0.019, 7.658], [3.506, 0.895, 5.357], [0.924, 6.164, 7.031], [7.426, 4.479, 6.413], [9.435, 8.549, 8.73], [9.172, 5.473, 12.766], [7.359, 9.636, 11.564], [1.912, 10.171, 6.962], [0.801, 6.593, 8.6], [9.848, 1.529, 6.364], [0.535, 7.623, 12.814], [7.784, 5.004, 13.497], [3.828, 8.836, 5.796], [8.443, 1.373, 12.269], [4.62, 3.964, 6.469], [4.059, 3.855, 13.185], [5.879, 7.65, 11.87], [10.458, 7.611, 9.589], [3.237, 8.404, 8.315], [5.863, 2.06, 12.405], [6.42, 5.297, 12.627], [0.402, 3.348, 15.986], [3.341, 0.041, 11.643], [7.57, 10.186, 7.613], [7.822, 3.402, 13.55], [2.565, 8.672, 6.84], [10.01, 9.855, 12.017], [9.697, 3.078, 6.771], [7.389, 2.569, 12.237], [4.618, 5.838, 10.562], [5.988, 6.166, 11.34], [2.15, 1.126, 6.24], [9.974, 0.565, 7.678], [9.91, 5.659, 6.647], [6.497, 2.114, 7.0], [3.601, 4.638, 10.213], [7.138, 0.727, 6.43], [8.677, 0.033, 11.45], [8.919, 4.444, 7.119], [8.658, 4.427, 8.738], [4.135, 9.626, 8.943], [7.343, 4.448, 9.638], [5.47, 9.11, 9.708], [2.88, 4.962, 13.026], [6.092, 4.233, 8.615], [2.104, 9.797, 12.36], [2.488, 2.455, 7.136], [8.942, 10.105, 8.496], [6.124, 3.7, 7.072], [1.508, 7.546, 6.357], [8.492, 1.073, 5.585], [7.154, 5.923, 10.252], [8.821, 0.378, 9.89], [1.081, 8.519, 10.343], [3.309, 4.565, 8.602], [6.03, 0.002, 5.484], [0.724, 1.404, 5.507], [4.301, 3.235, 10.621], [3.569, 2.717, 22.825], [5.319, 3.834, 23.106], [0.072, 5.244, 22.624], [5.312, 5.205, 24.575], [0.054, 9.123, 19.012], [6.994, 10.01, 20.218], [7.258, 6.125, 20.738], [7.072, 1.251, 24.216], [7.07, 10.494, 22.634], [1.573, 1.48, 17.872], [1.818, 10.455, 24.588], [3.952, 5.347, 17.235], [7.066, 7.968, 22.817], [5.164, 9.495, 20.887], [1.838, 4.063, 21.004], [2.773, 9.841, 18.67], [1.762, 7.881, 19.199], [3.402, 0.001, 20.571], [0.029, 5.235, 20.44], [2.069, 2.842, 19.386], [3.557, 5.245, 22.625], [9.799, 2.546, 17.543], [8.823, 3.833, 23.109], [8.816, 5.208, 24.576], [8.799, 9.688, 21.006], [5.294, 3.733, 20.844], [8.824, 10.455, 24.586], [5.32, 10.456, 24.589], [5.317, 9.086, 23.116], [3.599, 5.582, 20.518], [3.566, 10.493, 22.632], [8.753, 8.871, 16.873], [0.072, 2.718, 22.827], [3.563, 6.496, 24.21], [1.82, 3.835, 23.113], [0.015, 0.11, 20.401], [0.071, 10.496, 22.628], [0.065, 7.97, 22.82], [5.323, 2.398, 24.636], [1.812, 7.648, 24.64], [8.825, 4.354, 21.028], [9.201, 6.829, 20.539], [1.719, 1.278, 20.642], [3.571, 1.248, 24.216], [3.464, 8.783, 14.382], [1.83, 6.593, 20.715], [8.271, 3.928, 17.193], [1.822, 2.398, 24.643], [5.317, 7.646, 24.638], [1.851, 9.207, 20.94], [6.414, 1.486, 20.398], [7.064, 6.498, 24.205], [9.653, 1.404, 19.233], [7.062, 5.244, 22.62], [7.499, 7.691, 15.173], [8.817, 9.086, 23.112], [0.071, 1.247, 24.216], [1.7, 4.487, 14.078], [3.41, 6.782, 18.638], [9.102, 7.738, 18.663], [7.073, 2.719, 22.822], [8.813, 7.648, 24.637], [5.298, 6.474, 20.821], [3.422, 4.287, 18.922], [1.815, 9.086, 23.113], [3.565, 7.969, 22.826], [8.786, 0.957, 16.602], [4.028, 1.83, 19.847], [1.816, 5.206, 24.587], [8.821, 2.398, 24.643], [7.279, 8.04, 19.576], [0.065, 6.5, 24.21], [5.947, 5.13, 16.907], [3.537, 6.746, 15.888], [7.366, 5.123, 17.519], [7.697, 5.728, 14.9], [5.77, 2.875, 18.418], [7.92, 10.209, 16.808], [1.777, 3.376, 15.265], [5.495, 1.418, 17.219], [2.193, 2.05, 14.769], [3.541, 6.419, 13.439], [7.132, 10.406, 18.142], [4.013, 7.442, 14.592], [1.728, 9.935, 16.387], [8.031, 6.514, 17.185], [0.338, 3.787, 18.876], [3.831, 0.822, 16.961], [7.194, 5.158, 19.033], [5.577, 7.453, 14.693], [5.469, 2.549, 19.839], [6.987, 9.847, 15.652], [2.494, 0.27, 17.344], [2.53, 10.468, 14.7], [0.293, 6.575, 18.609], [2.802, 4.032, 16.266]]}, "structure_after_r2SCAN": {"cell_angstrom": [10.5, 10.5, 30.0], "elements": "O Si O O O Si Si Si Si O O Si O O O O Si O O O O O O Si O Si O O O O O Si O O O O Si O O Si O O Si O Si Si O O O Si Si Si Si O Si Si O Si O O O Si Si O O O O O O O O O O Hf O O O Hf Hf Hf O O O Hf O O O O Hf Hf Hf Hf O Hf Hf O O O O O Hf Hf O O O Hf Hf Hf O O O O O O O Hf O O O O O O O Hf O O Hf Hf Hf O O Hf O O O O Hf O O O O O O Hf O O P O O P P Li O O O P O O O O O O P O P Li O O", "tags": "100111011111110000011000110101110111101010111000010100011101000001110001222211122121211111112122112221212221222211121112211212122111221122112212111111111111111111111111", "positions_angstrom": [[4.709, 9.893, 12.103], [4.524, 10.298, 6.02], [1.972, 4.996, 6.566], [3.244, 10.463, 10.008], [2.398, 4.804, 11.354], [4.392, 2.625, 12.104], [3.104, 3.962, 7.136], [9.477, 6.978, 12.448], [5.848, 9.105, 11.292], [9.503, 7.05, 10.798], [8.421, 7.792, 13.424], [0.797, 8.896, 11.902], [3.246, 1.509, 12.166], [7.468, 3.333, 10.803], [4.598, 0.019, 7.658], [3.506, 0.895, 5.357], [0.924, 6.164, 7.031], [7.426, 4.479, 6.413], [9.435, 8.549, 8.73], [9.113, 5.425, 12.703], [7.314, 9.647, 11.564], [1.912, 10.171, 6.962], [0.801, 6.593, 8.6], [9.848, 1.529, 6.364], [0.477, 7.569, 12.803], [7.728, 4.952, 13.431], [3.828, 8.836, 5.796], [8.452, 1.357, 12.257], [4.62, 3.964, 6.469], [4.003, 3.781, 13.167], [5.862, 7.628, 11.873], [10.445, 7.597, 9.58], [3.237, 8.404, 8.315], [5.849, 2.004, 12.374], [6.355, 5.238, 12.58], [0.208, 3.204, 15.82], [3.302, 0.011, 11.629], [7.57, 10.186, 7.613], [7.768, 3.358, 13.535], [2.565, 8.672, 6.84], [9.963, 9.797, 12.014], [9.697, 3.078, 6.771], [7.371, 2.527, 12.213], [4.564, 5.843, 10.56], [5.945, 6.151, 11.317], [2.15, 1.126, 6.24], [9.974, 0.565, 7.678], [9.91, 5.659, 6.647], [6.497, 2.114, 7.0], [3.593, 4.61, 10.197], [7.138, 0.727, 6.43], [8.651, 0.009, 11.446], [8.919, 4.444, 7.119], [8.658, 4.427, 8.738], [4.135, 9.626, 8.943], [7.34, 4.44, 9.635], [5.456, 9.103, 9.716], [2.786, 4.84, 12.96], [6.092, 4.233, 8.615], [2.051, 9.785, 12.35], [2.488, 2.455, 7.136], [8.942, 10.105, 8.496], [6.124, 3.7, 7.072], [1.508, 7.546, 6.357], [8.492, 1.073, 5.585], [7.125, 5.917, 10.242], [8.81, 0.36, 9.893], [1.066, 8.484, 10.355], [3.309, 4.565, 8.602], [6.03, 0.002, 5.484], [0.724, 1.404, 5.507], [4.347, 3.23, 10.597], [3.255, 2.581, 22.645], [5.005, 3.698, 22.926], [-0.242, 5.108, 22.445], [4.999, 5.069, 24.395], [-0.226, 9.002, 18.835], [6.685, 9.878, 20.035], [6.921, 6.003, 20.56], [6.758, 1.115, 24.036], [6.756, 10.358, 22.454], [1.338, 1.324, 17.708], [1.504, 10.318, 24.408], [3.726, 5.15, 17.104], [6.753, 7.832, 22.637], [4.864, 9.379, 20.719], [1.525, 3.93, 20.834], [2.498, 9.671, 18.505], [1.468, 7.731, 19.014], [3.1, -0.14, 20.395], [-0.29, 5.095, 20.261], [1.765, 2.693, 19.23], [3.244, 5.109, 22.445], [9.547, 2.438, 17.351], [8.509, 3.696, 22.929], [8.502, 5.071, 24.396], [8.494, 9.561, 20.811], [4.992, 3.587, 20.653], [8.511, 10.319, 24.406], [5.006, 10.319, 24.409], [5.003, 8.949, 22.936], [3.269, 5.451, 20.351], [3.252, 10.357, 22.452], [8.479, 8.766, 16.701], [-0.242, 2.582, 22.647], [3.249, 6.36, 24.03], [1.506, 3.699, 22.933], [-0.277, -0.027, 20.227], [-0.243, 10.359, 22.448], [-0.248, 7.833, 22.64], [5.009, 2.262, 24.456], [1.498, 7.512, 24.46], [8.534, 4.194, 20.843], [8.88, 6.69, 20.372], [1.431, 1.138, 20.49], [3.257, 1.112, 24.036], [3.294, 8.64, 14.343], [1.511, 6.472, 20.548], [8.028, 3.831, 17.049], [1.508, 2.261, 24.463], [5.003, 7.509, 24.458], [1.548, 9.07, 20.764], [6.132, 1.367, 20.161], [6.75, 6.362, 24.025], [9.419, 1.286, 19.04], [6.748, 5.108, 22.441], [7.338, 7.612, 15.076], [8.504, 8.95, 22.932], [-0.242, 1.11, 24.036], [1.568, 4.332, 13.951], [3.109, 6.61, 18.472], [8.816, 7.632, 18.529], [6.76, 2.582, 22.642], [8.499, 7.511, 24.457], [4.965, 6.344, 20.664], [3.113, 4.135, 18.778], [1.501, 8.95, 22.933], [3.251, 7.832, 22.646], [8.538, 0.849, 16.43], [3.727, 1.683, 19.681], [1.502, 5.07, 24.407], [8.507, 2.262, 24.463], [6.959, 7.912, 19.424], [-0.248, 6.363, 24.03], [5.71, 4.992, 16.697], [3.334, 6.552, 15.777], [7.1, 5.006, 17.364], [7.629, 5.677, 14.83], [5.409, 2.758, 18.203], [7.654, 10.116, 16.629], [1.591, 3.199, 15.113], [5.194, 1.33, 16.946], [1.974, 1.87, 14.606], [3.406, 6.315, 13.34], [6.874, 10.292, 17.962], [3.852, 7.301, 14.527], [1.43, 9.77, 16.23], [7.741, 6.418, 17.097], [0.059, 3.662, 18.691], [3.571, 0.601, 16.772], [6.86, 5.01, 18.873], [5.405, 7.303, 14.65], [5.157, 2.414, 19.633], [6.736, 9.78, 15.464], [2.225, 0.093, 17.173], [2.301, 10.295, 14.572], [-0.024, 6.448, 18.439], [2.625, 3.811, 16.128]]}, "run_times": ["melt and quench of 2 cells with the learned potential PET-MAD, 64 runs (168 atoms): 2,181 to 4,657 s each on 4 vCPUs (AMD EPYC, Intel Xeon).", "r²SCAN relaxation, 128 runs (168 atoms): 106 to 568 s each on 16 vCPUs (AMD EPYC, Intel Xeon).", "HSE06 single point, 4 runs (168 atoms): 390 to 736 s each on 16 vCPUs (AMD EPYC, Intel Xeon)."]}